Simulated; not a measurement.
{"formula": "Ni9Rh2Cu", "space_group": "P4/mmm", "property": "Bader charges", "method": {"name": "r²SCAN, with Bader's analysis of the density", "program": "our DFT code", "known_error": "In our tests on over 100 crystals, our DFT code's and VASP's mean charges of an element differed by 0.01 e in the median, and by about 0.3 e at most, in perchlorates, where our DFT code's match a calculation with all the electrons."}, "notes": ["Sites are numbered by element in the order of the structure's list, and are given only where an element's atoms differ by 0.05 e or more.", "A Bader charge is not an oxidation state: in a salt it's usually smaller, and in an alloy it also counts how the atoms share the space.", "Our own script averages the atoms' charges, and gives any maximum of the density on a bond between two like atoms of a non-metal or metalloid to those atoms.", "Electrons between the atoms, as in an electride, count as an atom's unless the density has a maximum there.", "The remaining notes are on the crystal's structure and ground state.", "r²SCAN can give a metal moments that are too large, or that the real one lacks, and can choose the wrong order."], "caution": "The crystal's structure or ground state is in some doubt; see the notes after the results.", "structure": {"cell": {"a": 3.565, "c": 10.635}, "sites": [["Ni", "1a", 0, 0, 0], ["Ni", "2e", 0, 0.5, 0.5], ["Ni", "2g", 0, 0, 0.3326], ["Ni", "4i", 0, 0.5, 0.1617], ["Rh", "2h", 0.5, 0.5, 0.3279], ["Cu", "1c", 0.5, 0.5, 0]], "relaxed_in": "r²SCAN", "starting_structure": "a calculated one from the Alexandria database"}, "values": {"mean_charges_e": {"Ni": 0.07, "Rh": -0.31, "Cu": 0.02}, "charges_of_unlike_sites_e": {"Ni1": 0.0, "Ni2": 0.1, "Ni3": 0.1, "Ni4": 0.05}, "mean_basin_volumes_Å3": {"Ni": 10.6, "Rh": 14.4, "Cu": 10.7}}, "ground_state": {"method": "r²SCAN", "program": "our DFT code", "energy_above_hull_meV_per_atom": 21, "magnetic_order": "ferromagnetic"}, "notes_on_the_results": {"notes": ["The remaining notes are on the crystal's structure and ground state.", "The ground state leaves out spin–orbit coupling, which is strong on Rh, and can change or remove the moments, and with them the order and any gap."]}, "run_times": {"this_property": ["Our DFT code, r²SCAN single point with Bader charges (12 atoms, 784 k-points, spin-polarised): 50 s on 16 vCPUs (Intel Xeon)."]}}